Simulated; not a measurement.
{"material": "amorphous Si₆₈Sr₃₂ oxynitride with 68% N", "family": "silicate glasses and oxynitrides", "design": {"base": "Si", "second": "Sr", "second_percent": 32, "third": null, "third_percent": 0, "fourth": null, "fourth_percent": 0, "nitrogen": 68}, "nominal_atomic_percent": {"N": 37.83, "O": 17.8, "Si": 30.17, "Sr": 14.2}, "method": "One cell of this glass, which learned potentials quenched from the melt and DFT then relaxed. One cell's values scatter about the glass's. Springs kept the hot anions from pairing. So fast a quench leaves more disorder than a real glass has, and the composition may really crystallise or unmix. VASP then calculated the cells in r²SCAN+rVV10 at one k-point, without spin. A cell counts as relaxed if no force is over 0.15 eV/Å. A learned potential proposes how the ions follow a strain or a field, and directions in which it slides are pinned. That can leave one cell's modulus a fifth too high. The moduli are Voigt's averages, an upper bound. Neighbours are counted within 1.32 times the cation's usual distance to its three nearest anions, and their means are over the cations. The mean bond length averages each kind of bond's median. The formation energy is from the elements' crystals and molecules, whose runs had their own cutoff and k-meshes, with no correction. The electrons' responses are plain r²SCAN's. The spectrum is of independent electrons on a finer mesh, with the empty bands raised by HSE06's shift. Tauc's line is fitted where α is 30,000 to 200,000 per cm, and no gap is given where it ends well below the cells' lowest transitions. The index is at 633 nm, from ε∞ in a finite field, with that spectrum's dispersion.", "check_against_measurements": {"summary": "Against measurements on dense films and bulk glasses of oxides and oxynitrides, this method's mean error, and its root-mean-square error in a change, were: density 1% low and 5% (45 cases); Young's modulus 18% low and 21% (29 cases); index 1% high and 3% (34 cases); dielectric constant κ 3% low and 37% (76 cases); Tauc gap 13% low and 23% (31 cases, and 1 with no value). Over amorphous materials of all sorts, they were 1% high and 2% for 50 bond lengths, and 1% high and 13% for 53 coordination numbers. No formation energy or thermal conductivity was compared.", "properties": {"density": {"bar": "met", "least_change_taken_as_resolved": "12%"}, "Young's modulus": {"bar": "missed, with an error in a change of 21% (23% among films), against a bar of 11% and 64% for predicting no change", "least_change_taken_as_resolved": "26%"}, "refractive index": {"bar": "missed, with an error in a change of 4.1% among films, against a bar of 3.5% and 19% for predicting no change", "least_change_taken_as_resolved": "7%"}, "dielectric constant κ": {"bar": "missed, with an error in a change of 37% (45% among films), against a bar of 15% and 90% for predicting no change", "least_change_taken_as_resolved": "45%"}, "Tauc gap": {"bar": "missed, with an error in a change of 23%, against a bar of 9% and 39% for predicting no change", "least_change_taken_as_resolved": "26%"}, "mean bond length": {"bar": "missed, with an error in a change of 2.7% among films, against a bar of 2% and 22% for predicting no change", "least_change_taken_as_resolved": "4%"}, "mean coordination number": {"bar": "missed, with an error in a change of 13% (15% among films), against a bar of 10% and 69% for predicting no change", "least_change_taken_as_resolved": "17%"}}}, "atoms_in_the_cell": {"N": 38, "O": 17, "Si": 30, "Sr": 14}, "density_g_per_cm3": 3.561, "youngs_modulus_gpa": 101.022, "mean_coordination": 4.909, "mean_bond_length_angstrom": 2.17, "formation_energy_ev_per_atom": -1.797, "bulk_modulus_gpa": 84.703, "shear_modulus_gpa": 38.818, "failures": [], "structure_from_the_learned_potential": {"cubic_cell_side_angstrom": 11.07, "positions_angstrom": {"N": [[10.887, 6.569, 2.26], [5.868, 9.363, 10.26], [2.977, 9.498, 9.631], [0.059, 9.252, 9.221], [2.882, 7.512, 6.032], [1.462, 11.042, 2.057], [6.719, 1.403, 6.213], [5.325, 4.449, 10.677], [5.645, 6.349, 6.129], [9.171, 1.394, 0.156], [4.213, 7.023, 10.294], [7.605, 3.26, 1.004], [6.708, 8.689, 1.953], [10.426, 0.679, 6.414], [1.385, 4.67, 9.566], [7.321, 6.466, 3.711], [6.063, 1.559, 0.043], [7.142, 4.042, 5.191], [5.257, 6.169, 1.767], [9.882, 5.066, 8.333], [8.732, 8.856, 10.838], [9.973, 3.525, 2.258], [1.432, 4.101, 3.212], [10.845, 6.74, 10.54], [0.08, 7.238, 6.839], [8.492, 6.412, 6.179], [4.606, 7.617, 3.722], [0.921, 2.939, 7.038], [1.217, 8.729, 0.632], [4.919, 10.951, 2.245], [7.374, 3.395, 9.139], [7.694, 0.21, 2.064], [3.74, 5.29, 4.176], [3.281, 3.111, 7.982], [9.76, 4.106, 10.599], [2.354, 6.468, 1.975], [0.332, 1.679, 3.889], [3.349, 1.271, 0.21]], "O": [[3.028, 2.723, 5.207], [1.07, 2.378, 1.152], [5.416, 10.217, 6.768], [6.876, 6.889, 10.93], [8.68, 1.676, 4.41], [2.028, 10.37, 4.511], [9.234, 3.09, 6.366], [9.872, 2.308, 8.606], [0.905, 6.172, 4.601], [1.026, 0.203, 10.564], [10.452, 10.496, 3.992], [8.006, 9.87, 6.576], [2.771, 0.678, 6.846], [6.577, 10.241, 4.358], [3.893, 2.983, 2.768], [1.985, 5.326, 7.023], [9.061, 7.593, 8.528]], "Si": [[0.985, 0.103, 3.6], [10.078, 0.917, 4.77], [0.386, 2.868, 2.609], [1.457, 6.598, 6.086], [7.628, 1.376, 0.901], [1.836, 4.051, 8.066], [10.473, 2.224, 7.084], [2.485, 2.249, 6.731], [6.483, 10.336, 2.664], [5.395, 6.076, 0.017], [4.762, 0.909, 0.945], [10.856, 5.152, 9.802], [6.763, 10.77, 6.033], [9.684, 6.514, 7.383], [9.012, 3.694, 9.059], [4.22, 6.763, 5.27], [3.012, 3.737, 3.894], [4.342, 8.676, 10.17], [9.356, 3.0, 0.766], [1.788, 0.934, 0.76], [1.133, 5.815, 3.021], [3.867, 6.304, 2.77], [9.944, 8.158, 9.818], [0.705, 7.204, 0.956], [6.565, 3.312, 10.632], [7.111, 5.8, 5.338], [6.126, 7.311, 2.86], [7.088, 8.566, 0.157], [1.339, 9.661, 10.28], [7.81, 2.528, 5.589]], "Sr": [[2.099, 7.07, 8.875], [9.874, 4.651, 4.64], [8.784, 5.881, 1.229], [4.383, 0.542, 8.751], [6.12, 3.905, 2.908], [6.638, 8.119, 7.734], [10.001, 10.435, 1.334], [5.546, 4.04, 7.472], [4.193, 0.443, 4.803], [9.145, 0.006, 8.867], [1.224, 9.81, 6.785], [8.945, 8.465, 4.749], [2.987, 9.186, 2.397], [2.959, 3.84, 0.318]]}}, "structure_relaxed_by_dft": {"cubic_cell_side_angstrom": 11.024, "positions_angstrom": {"N": [[10.835, 6.574, 2.256], [5.851, 9.353, 10.217], [2.966, 9.486, 9.559], [0.055, 9.209, 9.164], [2.878, 7.509, 6.03], [1.452, 10.989, 2.035], [6.662, 1.383, 6.203], [5.305, 4.438, 10.578], [5.623, 6.328, 6.109], [9.142, 1.382, 0.174], [4.187, 7.012, 10.247], [7.568, 3.252, 0.991], [6.693, 8.648, 1.94], [10.382, 0.654, 6.392], [1.383, 4.664, 9.528], [7.292, 6.421, 3.688], [6.037, 1.542, 0.022], [7.109, 4.022, 5.188], [5.238, 6.134, 1.744], [9.84, 5.036, 8.289], [8.702, 8.823, 10.797], [9.918, 3.537, 2.259], [1.405, 4.093, 3.235], [10.792, 6.714, 10.494], [0.084, 7.213, 6.826], [8.463, 6.388, 6.143], [4.592, 7.588, 3.707], [0.922, 2.923, 6.999], [1.232, 8.696, 0.602], [4.888, 10.9, 2.245], [7.35, 3.35, 9.085], [7.654, 0.212, 2.065], [3.717, 5.277, 4.174], [3.274, 3.092, 7.955], [9.723, 4.084, 10.554], [2.348, 6.425, 1.949], [0.318, 1.67, 3.872], [3.328, 1.272, 0.194]], "O": [[3.034, 2.695, 5.173], [1.063, 2.388, 1.153], [5.387, 10.136, 6.758], [6.85, 6.865, 10.864], [8.626, 1.651, 4.401], [2.017, 10.307, 4.485], [9.183, 3.058, 6.363], [9.856, 2.275, 8.591], [0.91, 6.19, 4.58], [1.0, 0.218, 10.506], [10.4, 10.439, 3.967], [7.981, 9.815, 6.564], [2.771, 0.665, 6.812], [6.552, 10.17, 4.349], [3.866, 3.007, 2.727], [1.986, 5.304, 6.985], [9.012, 7.553, 8.497]], "Si": [[0.978, 0.098, 3.578], [10.03, 0.903, 4.756], [0.374, 2.867, 2.609], [1.461, 6.587, 6.071], [7.592, 1.369, 0.896], [1.832, 4.034, 8.033], [10.437, 2.195, 7.063], [2.485, 2.237, 6.7], [6.452, 10.283, 2.657], [5.371, 6.055, 11.023], [4.738, 0.886, 0.925], [10.805, 5.13, 9.756], [6.727, 10.706, 6.022], [9.643, 6.489, 7.349], [8.983, 3.66, 9.014], [4.203, 6.751, 5.257], [2.993, 3.734, 3.883], [4.326, 8.665, 10.106], [9.32, 2.988, 0.768], [1.769, 0.941, 0.747], [1.123, 5.802, 3.009], [3.854, 6.272, 2.757], [9.902, 8.125, 9.776], [0.703, 7.183, 0.941], [6.533, 3.285, 10.574], [7.082, 5.776, 5.318], [6.102, 7.276, 2.84], [7.061, 8.542, 0.156], [1.333, 9.638, 10.21], [7.762, 2.505, 5.585]], "Sr": [[2.076, 7.052, 8.863], [9.84, 4.632, 4.647], [8.737, 5.852, 1.231], [4.384, 0.564, 8.701], [6.1, 3.876, 2.916], [6.616, 8.058, 7.721], [9.957, 10.383, 1.336], [5.525, 4.052, 7.467], [4.178, 0.41, 4.786], [9.081, 11.013, 8.822], [1.246, 9.756, 6.763], [8.913, 8.439, 4.723], [2.967, 9.139, 2.371], [2.962, 3.837, 0.303]]}}, "run_times": ["melt and quench on the learned potential PET-MAD-S 1.6 (with VASP's single points, to correct its pressure), 6 runs (95 to 102 atoms): 4,320 to 7,173 s each on 4 vCPUs (AMD EPYC, Intel Xeon).", "r²SCAN+rVV10 relaxation in VASP, 6 runs (95 to 102 atoms): 177 to 601 s each on 16 vCPUs (AMD EPYC, Intel Xeon).", "r²SCAN response to a field in VASP, 4 runs (95 to 102 atoms): 883 to 1,740 s each on 16 vCPUs (AMD EPYC, Intel Xeon).", "r²SCAN+rVV10 force constants in VASP, 4 runs (95 to 102 atoms): 521 to 1,198 s each on 16 vCPUs (AMD EPYC).", "r²SCAN+rVV10 elastic constants in VASP, 6 runs (95 to 102 atoms): 597 to 1,202 s each on 16 vCPUs (AMD EPYC, Intel Xeon).", "HSE06 levels in VASP, 4 runs (95 to 102 atoms): 157 to 200 s each on 16 vCPUs (AMD EPYC).", "r²SCAN optical spectrum in VASP, 4 runs (95 to 102 atoms): 470 to 792 s each on 16 vCPUs (AMD EPYC)."]}